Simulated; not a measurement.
{"formula": "ScPt3", "space_group": "Pm-3m", "property": "relaxed structure and formation energy", "method": {"name": "r²SCAN", "program": "our DFT code", "known_error": "On alloys and other crystals with few anions or none in our tests, it missed measured formation enthalpies by 0.05 eV per atom and volumes by 1.5% on average."}, "notes": ["A learned potential took the relaxation's first steps, and DFT finished it. No distortion of lower symmetry was looked for, except any that an order of spins or orbitals brings, so the crystal may be unstable against one.", "The values with spin–orbit coupling rest on a further run, with no atom moved. All the others leave it out. In our tests on six compounds, our DFT code and VASP differed by 0.01 eV per atom on average in the coupling's effect on the formation energy.", "The hull is built from a list of measured and predicted phases of these elements, in the same method. Most of those were relaxed by a learned potential and then loosely by DFT, which in a few left the potential's cell as it was.", "In our tests the cohesive energies of 22 transition metals missed by 0.4 eV per atom on average, and a compound carries its elements' errors in proportion.", "The states at the Fermi level are averaged over about 0.1 eV.", "The formation energy is relative to hcp Sc (ferromagnetic in r²SCAN, unlike the real metal; the moments lower it by about 40 meV per atom) and fcc Pt.", "Our list of phases has no other structure of this formula, so none was compared."], "structure": {"cell": {"a": 3.978}, "sites": [["Sc", "1a", 0, 0, 0], ["Pt", "3c", 0, 0.5, 0.5]], "relaxed_in": "r²SCAN", "before_relaxation": {"source": "a measured one from the Crystallography Open Database", "space_group": "Pm-3m", "cell": {"a": 3.954}, "sites": [["Sc", "1a", 0, 0, 0], ["Pt", "3c", 0, 0.5, 0.5]]}}, "values": {"formation_energy_eV_per_atom": -1.119, "energy_above_hull_meV_per_atom": 0, "cohesive_energy_eV_per_atom": 6.39, "band_gap_eV": 0.0, "states_at_fermi_level_per_eV_per_atom": 0.73, "unenhanced_sommerfeld_coefficient_mJ_per_K2_per_mol_of_atoms": 1.73, "density_g_per_cm3": 16.63, "volume_Å3_per_atom": 15.74, "magnetic_order": "none", "formation_energy_with_spin_orbit_eV_per_atom": -1.087, "band_gap_with_spin_orbit_eV": 0.0, "states_at_fermi_level_with_spin_orbit_per_eV_per_atom": 0.73, "dimensions_of_bonding": 3, "is_polar": false, "nearest_neighbours_Å": {"Sc–Pt": 2.81}, "neighbours": {"Sc": "12 Pt at 2.81 Å [cuboctahedron]", "Pt": "4 Sc at 2.81 Å and 8 Pt at 2.81 Å [cuboctahedron]"}, "shortest_distances_of_other_pairs_Å": {"Sc–Sc": 3.98}, "lowest_mixture_of_other_formulas": [{"formula": "ScPt5", "space_group": "Cmmm", "share_of_atoms": 0.5, "formation_energy_eV_per_atom": -0.752, "structure_is_from": "Alexandria"}, {"formula": "ScPt2", "space_group": "I4_1/amd", "share_of_atoms": 0.5, "formation_energy_eV_per_atom": -1.218, "structure_is_from": "Alexandria"}], "energy_above_that_mixture_meV_per_atom": -134}, "measured": ["Measured at an unlisted temperature: a = 3.954 Å (Bronger, Journal of the Less-Common Metals 12, 63, 1967; COD 1523300). The relaxed volume is 1.8% larger.", "The measured enthalpy of formation is −0.98 ± 0.021 eV per atom, taken here to be of the form with space group Pm-3m (quoted by Nepal et al., arXiv:2007.11150, 2020).", "A measured enthalpy of formation is usually for about 298 K, and from the elements in their standard states. It includes zero-point motion and the heat that the compound and its elements take up from 0 K, which a calculated formation energy leaves out.", "Measured: formation enthalpy -380 kJ/mol.", "Measured: volume 15.50 Å³/atom (diffraction).", "Measured: volume 15.45 Å³/atom (diffraction)."], "notes_on_the_results": {"notes": ["The relaxed crystal is itself among the listed phases, one from the Materials Project, and the Materials Project or the COD lists a sample in its space group.", "No lower state came from starting with parallel spins."]}, "run_times": {"relaxation_and_ground_state": ["Our DFT code, r²SCAN single point, 4 runs (4 atoms): from 2 s (500 k-points, light settings) to 9 s (500 k-points, spin-polarised, light settings) on 4 vCPUs, summing to 20 s.", "Our DFT code, r²SCAN relaxation, 2 runs (4 atoms, 4 steps): 7 s (686 k-points) and 25 s (3,456 k-points) on 4 vCPUs.", "Our DFT code, r²SCAN single point with band energies (4 atoms, 686 k-points, bands at 140 k-points): 5 s on 4 vCPUs (AMD EPYC).", "Our DFT code, r²SCAN single point with density of states (4 atoms, 2,000 k-points): 8 s on 4 vCPUs (Intel Xeon).", "Our DFT code, r²SCAN+SOC single point with density of states (4 atoms, 2,000 k-points): 10 s on 16 vCPUs (AMD EPYC).", "Together these used 7.0 vCPU-minutes."]}}